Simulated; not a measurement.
{"formula": "RbVF3", "space_group": "Pm-3m", "property": "orbital make-up of the electronic states", "method": {"name": "r²SCAN+U (U = 1 eV on V), with Löwdin's projections of the states", "program": "our DFT code", "known_error": "In our tests on eleven compounds of Cr to Ni, VASP's U, which acts on other orbitals than our DFT code's, gave the d states 1 to 9 points more of the valence edge, in one made the lowest empty state another band's, and moved the d states' centre up by up to 0.4 eV and the anion's p down by up to 0.6 in the five where those were compared, while another choice of orbitals often changes a share by 10 to 60% of itself."}, "notes": ["Our DFT code projects the states on free atoms' orbitals, made orthogonal by Löwdin's method, and our own script averages over energy, so counts and shares are approximate.", "A shell's centre is the mean energy of the middle 80% of its filled states, over all its element's atoms, and its marks are the means around their 10% and 90% points. Its count includes its share of the bonds, so a formally empty shell has one too.", "What a shell has below the lowest energy that is counted, as in the 2s bands of N, O and F, is left out, so its count can be short.", "Energies are from the valence-band top, and states are counted down to −12 eV, or −17 for Rb 4p. A shell may have gaps between its marks, so its centre is a mean and needn't be a level. Weight in a distant band can pull a mark far out, and the centre too.", "The U lowers the filled states of the shell that it acts on and raises the empty ones, so these figures depend on its size.", "The shares of the highest filled and the lowest empty state are means over any states that are degenerate with them. Those within 0.3 eV can differ, since a flatter band nearby can outweigh that state.", "These states are calculated without spin–orbit coupling, which would split Rb 4p.", "The remaining notes are on the crystal's structure and ground state.", "In our tests on five chlorides and bromides, the gap in r²SCAN with a U was up to 1.5 eV too narrow. We have tested no fluoride, whose gap may be several eV too narrow.", "r²SCAN+U can choose the wrong magnetic order, or give one to a crystal that really has none."], "caution": "Some of these results are doubtful; see the notes after them.", "structure": {"cell": {"a": 4.188}, "sites": [["Rb", "1a", 0, 0, 0], ["V", "1b", 0.5, 0.5, 0.5], ["F", "3c", 0, 0.5, 0.5]], "relaxed_in": "r²SCAN+U (U = 1 eV on V)", "starting_structure": "a measured one from the Crystallography Open Database"}, "values": {"filled_shells": {"Rb 4p": {"electrons_per_atom": 6.0, "centre_eV": -11.25, "lower_mark_eV": -11.4, "upper_mark_eV": -10.8}, "V 3d": {"electrons_per_atom": 3.4, "centre_eV": -0.78, "lower_mark_eV": -6.4, "upper_mark_eV": 0.0}, "F 2p": {"electrons_per_atom": 5.7, "centre_eV": -5.92, "lower_mark_eV": -7.0, "upper_mark_eV": -5.1}}, "shares_within_0.3_eV_of_the_valence_band_top_percent": {"V 3d": 91, "F 2p": 8, "the rest": 1}, "shares_within_0.3_eV_of_the_conduction_band_bottom_percent": {"V 3d": 2, "F 2p": 1, "the rest": 97}, "shares_of_the_highest_filled_state_percent": {"V 3d": 90, "F 2p": 9}, "shares_of_the_lowest_empty_state_percent": {"the rest": 100}}, "ground_state": {"method": "r²SCAN+U", "program": "our DFT code", "energy_above_hull_meV_per_atom": 0, "magnetic_order": "antiferromagnetic"}, "notes_on_the_results": {"notes": ["The highest energy at which Rb 4p holds most of the states is −10.99 eV, and the next band begins 3.15 eV above that.", "The rest of the states lies in shells that aren't named, such as most elements' outer s, or in no orbital, as between the atoms. At the conduction-band bottom it is so large that the named shells are a poor description. Most metals' empty p shells aren't projected on, so their neighbours' counts and shares take in part of that weight."]}, "run_times": {"this_property": ["Our DFT code, r²SCAN+U single point with density of states (10 atoms, 5×5×5 k-mesh, 12×12×12 k-mesh for the density of states, spin-polarised): 10 s on 16 vCPUs (AMD EPYC)."]}}